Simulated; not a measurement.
{"formula": "Sc3MgZn4", "space_group": "I4/mmm", "property": "phonon-limited electrical resistivity", "method": {"name": "Harmonic phonons and their coupling to the electrons by linear response in r²SCAN, without spin–orbit coupling, and then the Boltzmann equation, whose result our own script scales to the converged plasma energy", "program": "dft", "known_error": "In our tests it gave 0.35 to 1.6 times the measured resistivities of 37 compounds, and typically 0.85 times."}, "notes": ["Mg and Zn are ordered here on sites with like surroundings, over which a real sample may mix them at random. The resistivity is the ordered model's. Scattering by disorder is left out, and can far outweigh the phonons', so the disordered alloy's may be many times higher.", "The mesh of phonons stands for a supercell 12 Å wide. The electrons' smearing of 0.4 eV, with which the phonons were calculated, can hide a weak charge-density wave. For the sums over the Fermi surface, the phonons and their coupling were interpolated onto a much denser mesh.", "The resistivity that is given without an axis is the inverse of the conductivity's mean over directions, the mean free path is a mean too, and the plasma energy a root mean square.", "In our tests on 20 superconductors, λ in r²SCAN was typically 1.5 times the value inferred from experiment."], "caution": "Some of these results are doubtful; see the notes after them.", "values": {"resistivity_300K_microohm_cm": 25, "resistivity_by_axis_300K_microohm_cm": {"a": 26, "c": 23}, "resistivity_rise_300K_percent_per_K": 0.36, "resistivity_77K_microohm_cm": 4.0, "resistivity_of_8nm_wire_along_best_of_three_axes_300K_microohm_cm": 42, "current_weighted_mean_free_path_300K_nm": 9.1, "drude_lifetime_300K_fs": 16, "electronic_thermal_conductivity_by_wiedemann_franz_300K_W_per_m_K": 29, "plasma_energy_eV": 3.5, "plasma_energy_by_axis_eV": {"a": 3.4, "c": 3.6}, "root_mean_square_fermi_speed_1e6_m_per_s": 0.46, "states_of_both_spins_at_fermi_level_per_eV_per_atom": 0.39, "electron_phonon_coupling_lambda": 0.27, "transport_electron_phonon_coupling": 0.28, "phonon_energy_below_which_half_of_the_transport_coupling_lies_meV": 15, "phonon_energy_below_which_half_of_the_resistivity_at_77K_lies_meV": 12}, "structure": {"cell": {"a": 4.629, "c": 13.407}, "sites": [["Sc", "2a", 0, 0, 0], ["Sc", "4e", 0, 0, 0.2572], ["Mg", "2b", 0, 0, 0.5], ["Zn", "8g", 0, 0.5, 0.1213]], "relaxed_in": "r²SCAN", "starting_structure": "a guess, made by putting other elements into another crystal's structure, and relaxing or resizing it with learned potentials"}, "ground_state": {"method": "r²SCAN", "program": "dft", "energy_above_hull_meV_per_atom": 0, "magnetic_order": "none"}, "notes_on_the_results": {"notes": ["In μΩ cm, the resistivity is 1207 times the transport coupling, λ_tr, over the square of the plasma energy in eV, times 0.95 for how fully 300 K excites the phonons, and times 0.95 for the rest: the current favours the states that scatter least, and the bands change within kT of the Fermi level. The rise with temperature and the value at 77 K are by Ziman's formula, which at 77 K lay 10 to 80% above the full Boltzmann equation in our tests.", "The wire is a square one along c, the best of three directions at right angles, whose walls scatter every electron diffusely. Wires in other directions may differ: in our two tests on cubic metals, they gave up to 7% more in NiAl, and about twice as much in ReO₃.", "The mean free path isn't scaled to the converged plasma energy, and its convergence with the mesh for the Fermi surface wasn't checked. With an eighth of the points on the mesh for the Fermi surface, the resistivity comes out 2% lower, and changes by up to 3% along single directions, and the wire's differs by 2%. The full mesh's density of states is within 3% of the converged one. The phonons' own mesh wasn't refined. The phonons were calculated directly at none of the wavevectors that would double the primitive cell, so an instability there could be missed."]}, "run_times": {"this_property": ["r²SCAN single point, 2 runs (8 atoms): 5 s (75 k-points) and 16 s (800 k-points) on 4 vCPUs (Intel Xeon).", "r²SCAN relaxation (8 atoms, 256 k-points, 2 steps): 10 s on 4 vCPUs (Intel Xeon).", "r²SCAN DFPT electron–phonon coupling with its ground state, Boltzmann resistivity and Eliashberg equations (8 atoms, 243 k-points, 9-point q-mesh, 4,608-point fine k- and q-mesh): 24 min on 60 vCPUs (Intel Xeon).", "Together these used 24 vCPU-hours."]}}